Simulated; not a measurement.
{"formula": "CaMg2Ga2", "space_group": "C2/m", "property": "Bader charges", "method": {"name": "r²SCAN, with Bader's analysis of the density", "program": "our DFT code", "known_error": "In our tests on over 100 crystals, our DFT code's and VASP's mean charges of an element differed by 0.01 e in the median, and by about 0.3 e at most, in perchlorates, where our DFT code's match a calculation with all the electrons."}, "notes": ["A Bader charge is not an oxidation state: in a salt it's usually smaller, and in an alloy it also counts how the atoms share the space.", "Our own script averages the atoms' charges, and gives any maximum of the density on a bond between two like atoms of a non-metal or metalloid to those atoms.", "Electrons between the atoms, as in an electride, count as an atom's unless the density has a maximum there."], "caution": "The crystal's structure or ground state is in some doubt; see the notes after the results.", "values": {"mean_charges_e": {"Ca": 1.36, "Mg": 0.99, "Ga": -1.67}, "mean_basin_volumes_Å3": {"Ca": 16.3, "Mg": 15.2, "Ga": 35.2}}, "structure": {"cell": {"a": 11.162, "b": 4.145, "c": 5.203, "beta": 103.45}, "sites": [["Ca", "2a", 0, 0, 0], ["Mg", "4i", 0.3568, 0, 0.4302], ["Ga", "4i", 0.2758, 0, 0.8839]], "relaxed_in": "r²SCAN", "starting_structure": "a calculated one from the Alexandria database"}, "ground_state": {"method": "r²SCAN", "program": "our DFT code", "energy_above_hull_meV_per_atom": 51, "magnetic_order": "none"}, "notes_on_the_results": {"notes": ["The remaining notes are on the crystal's structure and ground state.", "The crystal lies 51 meV per atom above another structure of this formula, one from Alexandria in space group I4/mmm."]}, "run_times": {"this_property": ["Our DFT code, r²SCAN single point with Bader charges (5 atoms, 768 k-points): 30 s on 4 vCPUs (Intel Xeon)."]}}